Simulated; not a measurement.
{"formula": "K3Ta2AsSe11", "space_group": "Cc", "property": "relaxed structure and ground state", "method": {"name": "PBE0", "program": "dft", "in_general": "The crystal is relaxed with density functional theory in a plane-wave PAW code, using PBE0, a hybrid functional with a quarter of exact exchange, with spin. DFT starts from a learned potential's guess (PET-MAD or PET-OMat) where that lies near the starting structure, and from the starting structure too where the guess goes far. A few collinear magnetic orders are tried wherever a moment survives, and the relaxation keeps the starting symmetry unless such an order lowers it. All this is at 0 K, for perfectly ordered crystals, without zero-point energy, spin–orbit coupling, a Hubbard U or long-range dispersion forces. Here r²SCAN relaxes each crystal first and searches its magnetic orders. PBE0 then relaxes it again on a coarser k-mesh, and its energy is corrected to the usual mesh by the change that r²SCAN shows between the two. In HSE06, where we tested it, that leaves an error of about 2 meV per atom in an insulator, and up to 20 in a metal. Where both functionals give a crystal no moments and a gap of over 0.15 eV, and r²SCAN shows that the coarser mesh displaces its structure, that is corrected in the same way.", "caveats": ["Here k is in the reciprocal axes of the conventional cell. PBE0 is meant for wide gaps. In our tests, those that it put under 5 eV were 0.5 eV too wide on average, though ZnO's and AgCl's were a little too narrow."]}, "values": {"volume_Å3_per_atom": 29.63, "density_g_per_cm3": 4.69, "formation_energy_eV_per_atom": -0.834, "band_gap_eV": 2.74, "least_direct_gap_eV": 2.79, "magnetic_order": "none"}, "structure": {"cell": {"a": 15.116, "b": 13.404, "c": 10.083, "beta": 99.44}, "sites": [["K", "4a", 0, 0.0668, 0], ["K", "4a", 0.1174, 0.4125, 0.7564], ["K", "4a", 0.2452, 0.0707, 0.6535], ["Ta", "4a", 0.2008, 0.2283, 0.2737], ["Ta", "4a", 0.3873, 0.2934, 0.0931], ["As", "4a", 0.4635, 0.1531, 0.8256], ["Se", "4a", 0.0366, 0.1666, 0.6796], ["Se", "4a", 0.0933, 0.3036, 0.0743], ["Se", "4a", 0.1185, 0.3463, 0.4238], ["Se", "4a", 0.1331, 0.0789, 0.3279], ["Se", "4a", 0.2107, 0.2023, 0.0194], ["Se", "4a", 0.3007, 0.4568, 0.0263], ["Se", "4a", 0.3058, 0.4028, 0.2479], ["Se", "4a", 0.3275, 0.2528, 0.4809], ["Se", "4a", 0.3689, 0.1645, 0.299], ["Se", "4a", 0.3984, 0.3129, 0.8387], ["Se", "4a", 0.4036, 0.1017, 0.0234]], "relaxed_in": "PBE0", "starting_structure": "a measured one from the Crystallography Open Database", "before_relaxation": {"space_group": "Cc", "cell": {"a": 14.924, "b": 12.938, "c": 9.943, "beta": 100.32}, "sites": [["K", "4a", 0, 0.0675, 0], ["K", "4a", 0.1196, 0.4193, 0.7515], ["K", "4a", 0.2468, 0.0768, 0.6657], ["Ta", "4a", 0.2014, 0.2274, 0.272], ["Ta", "4a", 0.3861, 0.2904, 0.0871], ["As", "4a", 0.4651, 0.1494, 0.818], ["Se", "4a", 0.0383, 0.1704, 0.6733], ["Se", "4a", 0.0902, 0.3098, 0.0718], ["Se", "4a", 0.1208, 0.3481, 0.4265], ["Se", "4a", 0.1297, 0.0765, 0.3289], ["Se", "4a", 0.2062, 0.2015, 0.0126], ["Se", "4a", 0.3006, 0.4625, 0.0241], ["Se", "4a", 0.3089, 0.4046, 0.2488], ["Se", "4a", 0.3337, 0.2471, 0.4821], ["Se", "4a", 0.3703, 0.1554, 0.2944], ["Se", "4a", 0.3952, 0.3136, 0.828], ["Se", "4a", 0.4006, 0.0925, 0.0125]]}}, "measured": ["Measured at an unlisted temperature: a = 14.924 Å, b = 12.938 Å, c = 9.943 Å and β = 100.32° (Do and Kanatzidis, Journal of Alloys and Compounds 381, 41, 2004; COD 1536479). The relaxed volume is 6.7% larger. In the measured cell, the relaxed fractional coordinates put every atom within 0.17 Å of its measured place. One K atom's nearest As in the measured crystal lies at 3.89 Å, and in the relaxed one those two lie 4.10 Å apart. Either the calculation or the measurement may be at fault, since published coordinates are often much less sure than the cell."], "notes_on_the_results": {"notes": ["Relaxed K₃Ta₂AsSe₁₁: space group Cc, 34 atoms in the primitive cell, 29.63 Å³ per atom, 4.69 g/cm³", "Neighbours: K1 has 10 Se at 3.40 to 3.97 Å [1 more Se at 4.28 Å]. K2 has 9 Se at 3.47 to 3.99 Å and 1 As at 4.10 Å [2 more Se at 4.22 to 4.27 Å]. K3 has 10 Se at 3.31 to 4.24 Å and 1 As at 3.64 Å [2 more Se at 4.48 to 4.61 Å]. Ta1 has 7 Se at 2.35 to 2.86 Å [distorted TaSe₇ pentagonal bipyramid]. Ta2 has 7 Se at 2.34 to 2.92 Å [distorted TaSe₇ pentagonal bipyramid]. As has 3 Se (1 at 2.37, 1 at 2.39 and 1 at 2.42 Å) and 2 K at 3.64 and 4.10 Å. Se1 and Se4 have 1 Ta at 2.34 to 2.35 Å and 4 K at 3.31 to 3.62 Å. Se2, Se6 and Se8 have 1 Se at 2.34 to 2.37 Å, 1 Ta at 2.57 to 2.61 Å (Se–Se–Ta 63 to 64°) and 2 K at 3.35 to 3.60 Å. Se3 has 1 As at 2.39 Å, 1 Ta at 2.64 Å (As–Se–Ta 107°) and 2 K at 3.47 and 3.65 Å. Se5 has 1 Se at 2.37 Å, 2 Ta at 2.62 and 2.92 Å and 3 K (1 at 3.64, 1 at 3.91 and 1 at 3.97 Å). Se7 and Se9 have 1 Se at 2.34 to 2.35 Å, 2 Ta at 2.60 to 2.86 Å and 2 K at 3.58 to 3.99 Å. Se10 has 1 As at 2.37 Å, 1 Ta at 2.61 Å (As–Se–Ta 93°) and 1 K at 3.97 Å. Se11 has 1 As at 2.42 Å, 1 Ta at 2.69 Å (As–Se–Ta 90°) and 3 K (1 at 3.68, 1 at 3.72 and 1 at 4.11 Å). The shortest Ta–Ta distance is 3.70 Å.", "Formation energy: −0.834 eV per atom, from bcc K (space group Im-3m), bcc Ta (space group Im-3m), grey As (space group R-3m) and trigonal Se (space group P3_121).", "Magnetism: no moments.", "r²SCAN had relaxed the crystal to 28.92 Å³ per atom.", "Band gap (PBE0): 2.74 eV, indirect, from the zone-boundary point k = (1, 0, 0) to a point near k = (0.89, 0, −0.56). At their nearest, the two edges' k-points lie 0.28 Å⁻¹ apart. The least direct gap is 2.79 eV, at a point near k = (0.74, 0, 0.4). On this structure r²SCAN's gap is 1.54 eV, and its least direct gap is 1.59 eV. Here k is in the reciprocal axes of the conventional cell. PBE0 is meant for wide gaps. In our tests, those that it put under 5 eV were 0.5 eV too wide on average, though ZnO's and AgCl's were a little too narrow."]}, "run_times": {"this_calculation": ["The learned potential PET-MAD, first guess at the structure, which DFT may not use (34 atoms): 11 s on 4 vCPUs (Intel Xeon).", "r²SCAN single point, 3 runs (34 atoms): from 27 s (12 k-points, spin-polarised) to 35 s (45 k-points) on 16 vCPUs, summing to 90 s.", "r²SCAN single point (34 atoms, 9 k-points): 38 s on 4 vCPUs (Intel Xeon).", "r²SCAN relaxation (34 atoms, 12 k-points, 8 steps): 48 s on 16 vCPUs (Intel Xeon).", "PBE0 relaxation (34 atoms, 9 k-points, 10 steps): 5.6 min on 32 vCPUs (AMD EPYC).", "r²SCAN single point with band energies, 4 runs (34 atoms, 12 k-points): from 35 s (bands at 30 k-points) to 67 s (bands at 66 k-points) on 16 vCPUs, summing to 3.3 min.", "PBE0 single point with band energies (34 atoms, 9 k-points, bands at 6 k-points): 2.4 min on 32 vCPUs (AMD EPYC).", "Together these used 5.8 vCPU-hours."]}}